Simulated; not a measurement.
{"formula": "Na3Sb3O6(AsO4)2", "space_group": "P2_1/c", "property": "spin–orbit splittings at the band edges", "method": {"name": "r²SCAN with spin–orbit coupling", "program": "dft", "known_error": "In our tests on 11 semiconductors with no atom heavier than tellurium, r²SCAN's split-off energies were typically 5% under the measured ones (in Carrier and Wei, arXiv:cond-mat/0403409), while its gaps are usually too narrow, and its spin splittings have had only one test against measurement (Sakano et al., arXiv:1205.3005)."}, "notes": ["The bands, and so the gap, were made self-consistent with spin–orbit coupling, with no atom moved.", "The crystal has an inversion, which with time reversal keeps every level twofold, so no band's spins are split.", "Coordinates of k are in the reciprocal axes of the conventional cell.", "The remaining notes are on the crystal's structure and ground state.", "The gap in r²SCAN is typically 20 to 30% too narrow, by our tests."], "values": {"r²SCAN_gap_without_the_coupling_eV": 2.58, "r²SCAN_gap_with_the_coupling_eV": 2.58, "valence_top_at": "near k = (0, 0.35, 0)", "conduction_bottom_at": "Γ", "valence_spin_splitting_meV": 0, "valence_spin_splitting_coefficient_α_eV_Å": 0, "conduction_spin_splitting_meV": 0, "conduction_spin_splitting_coefficient_α_eV_Å": 0}, "structure": {"cell": {"a": 6.469, "b": 7.284, "c": 12.533, "beta": 107.37}, "sites": [["Na", "2a", 0, 0, 0], ["Na", "4e", 0.4613, 0.2117, 0.0671], ["Sb", "2c", 0, 0, 0.5], ["Sb", "4e", 0.0232, 0.2408, 0.253], ["As", "4e", 0.416, 0.7348, 0.161], ["O", "4e", 0.0335, 0.7028, 0.9053], ["O", "4e", 0.0661, 0.006, 0.8022], ["O", "4e", 0.1016, 0.1884, 0.4155], ["O", "4e", 0.2945, 0.7259, 0.762], ["O", "4e", 0.3171, 0.5322, 0.0938], ["O", "4e", 0.3301, 0.1893, 0.2557], ["O", "4e", 0.3895, 0.5968, 0.571]], "relaxed_in": "r²SCAN", "starting_structure": "a calculated one from the Materials Project"}, "ground_state": {"method": "r²SCAN", "program": "dft", "energy_above_hull_meV_per_atom": 0, "magnetic_order": "none"}, "notes_on_the_results": {"notes": ["Without the coupling, neither edge is a threefold level that lies clear of the other bands, so no split-off energy is given."]}, "run_times": {"this_property": ["r²SCAN+SOC single point with band energies (44 atoms, 24 k-points, with a search for the band edges over many further k-points): 40 s on 16 vCPUs (AMD EPYC)."]}}